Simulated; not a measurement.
{"formula": "Mg4Pd5Au4", "space_group": "I4/m", "property": "optical response and colour of a metal", "method": {"name": "r²SCAN", "program": "dft", "known_error": "In our tests on 21 metals, its reflectance near 633 nm missed the measured one by 4 percentage points in the median, but by 19 to 28 in copper, TiN and AuAl₂, and in an earlier test by 38 in VN."}, "notes": ["The spectrum is that of independent particles, without local fields or spin–orbit coupling. The free electrons' damping isn't calculated, but taken as 0.1 eV. The transitions between bands are smeared by 0.1 eV, and their lifetimes, which would smooth peaks and dips, are left out.", "A reflectance is a flat surface's at normal incidence, and the colour is that of its mirror reflection in daylight. They and ε are means over polarisations. The film is free-standing and has that mean ε, and the sunlight is AM1.5G. The sphere is far smaller than the wavelength, and a value for a range is a mean over photon energy.", "r²SCAN puts the filled d bands of Au too high, so any transitions from them begin too low, in a true metal by some tenths of an eV.", "The lowest plasmon is taken as the first energy at which ε₁ rises through zero with an ε₂ under 2, or under 5 if that zero is sharp."], "values": {"unscreened_plasma_energy_of_free_electrons_eV": 5.29, "least_unscreened_plasma_energy_over_polarisations_eV": 5.13, "polarisation_of_plasmon_and_onset": "none, as they are those of the mean ε", "lowest_plasmon_eV": null, "interband_onset_eV": null, "reflectance_percent": {"450 nm": 55, "550 nm": 61, "633 nm": 66, "650 nm": 67}, "permittivity_at_633_nm": {"ε1": -10, "ε2": 15}, "interband_ε2": {"0.5 eV": 88, "0.75 eV": 39, "1 eV": 23, "1.25 eV": 23, "1.5 eV": 22, "2 eV": 14, "3 eV": 9.0, "5 eV": 4.8}, "plasmonic_quality_−ε1/ε2_at_633_nm": 0.7, "colour_CIELAB": {"L*": 83, "a*": 1, "b*": 6, "C*": 6}, "sunlight_absorbed_by_an_opaque_piece_percent": 32, "daylight_through_a_10_nm_film_percent": 31, "width_of_hyperbolic_range_eV": 0.0, "absorption_of_a_small_sphere_in_water_um2_per_um3": {"400 to 700 nm": 22, "700 to 1350 nm": 4.7}, "mean_interband_ε2_from_800_to_2500_nm": 33}, "structure": {"cell": {"a": 10.175, "c": 4.057}, "sites": [["Mg", "8h", 0.1353, 0.2242, 0], ["Pd", "2a", 0, 0, 0], ["Pd", "8h", 0.3111, 0.4484, 0], ["Au", "8h", 0.0904, 0.619, 0]], "relaxed_in": "r²SCAN", "starting_structure": "a calculated one from the Alexandria database"}, "ground_state": {"method": "r²SCAN", "program": "dft", "energy_above_hull_meV_per_atom": 56, "magnetic_order": "none"}, "notes_on_the_results": {"notes": ["The free electrons' plasma energy is 5.29 eV (5.1 across c and 5.6 along c). The mean ε₁ first rises through zero at 7.74 eV, but with an ε₂ of 2.6 that is too damped to count as a plasmon. With such a loss a zero counts only if its width is under a fifth of its energy, and this one's width is more than that energy. The mean ε has no plasmon up to 24 eV.", "The mean ε₂ of the transitions between bands is already over 1 at 0.3 eV, the lowest energy that is looked at, so no onset is given.", "The absorption of a small sphere of it in water has no strong, clear peak between 0.5 and 5 eV, but rises to 95 μm² per μm³ by 5 eV. The sphere's plasmon needs ε₁ near −3.5 and a small ε₂.", "From 7.63 eV to 7.89 eV, ε₁ is negative for one polarisation and positive for another. But to count as hyperbolic it has to be larger in size than ε₂ in both, and no such range is 0.05 eV wide. Within that stretch it comes nearest at 7.79 eV, where ε is 0.09 + 2.7i across c and −0.08 + 2.5i along c."]}, "run_times": {"this_property": ["r²SCAN single point with independent-particle optics (13 atoms, 324 k-points, 162-point k-mesh for the optics, 194 bands, k·p interpolation between the k-points): 2.7 min on 4 vCPUs (Intel Xeon)."]}}